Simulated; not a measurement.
{"formula": "ZrTa2Ir9", "space_group": "P4/mmm", "property": "electric field gradients and quadrupole couplings", "method": {"name": "r²SCAN", "program": "dft", "known_error": "These runs use's own PAW data, which differ from the ground state's."}, "notes": ["The gradients are for atoms at rest. Vzz is the tensor's principal value of largest size. A coupling is the size of eQVzz/h, for the isotope's tabulated quadrupole moment Q (Stone, IAEA, INDC(NDS)-0833, 2021). A site's number counts its element's sites in the structure's order.", "Spin–orbit coupling is left out, which can move the gradients at and beside Ta and Ir. In our tests it moved some heavy elements' by next to nothing, and Bi's in Bi₂Se₃ by over half."], "caution": "Some of these results are doubtful; see the notes after them.", "values": {"sites": {"Zr": {"Vzz_1e21_V_per_m2": 1.09, "asymmetry": 0.0, "isotope": "91Zr", "quadrupole_coupling_size_MHz": 4.65, "highest_NQR_line_MHz": 1.39}, "Ta": {"Vzz_1e21_V_per_m2": -1.22, "asymmetry": 0.0, "isotope": "181Ta", "quadrupole_coupling_size_MHz": 93.7, "highest_NQR_line_MHz": 20.1}, "Ir1": {"Vzz_1e21_V_per_m2": -4.49, "asymmetry": 0.0, "Vzz_axis": "along c", "isotope": "191Ir", "quadrupole_coupling_size_MHz": 88.6, "highest_NQR_line_MHz": 44.3}, "Ir2": {"Vzz_1e21_V_per_m2": -2.16, "asymmetry": 0.12, "Vzz_axis": "at right angles to c", "isotope": "191Ir", "quadrupole_coupling_size_MHz": 42.7, "highest_NQR_line_MHz": 21.4}, "Ir3": {"Vzz_1e21_V_per_m2": -2.14, "asymmetry": 0.0, "Vzz_axis": "along c", "isotope": "191Ir", "quadrupole_coupling_size_MHz": 42.3, "highest_NQR_line_MHz": 21.1}, "Ir4": {"Vzz_1e21_V_per_m2": -3.03, "asymmetry": 0.39, "Vzz_axis": "at right angles to c", "isotope": "191Ir", "quadrupole_coupling_size_MHz": 59.7, "highest_NQR_line_MHz": 30.6}}}, "structure": {"cell": {"a": 3.916, "c": 11.759}, "sites": [["Zr", "1a", 0, 0, 0], ["Ta", "2g", 0, 0, 0.3329], ["Ir", "1c", 0.5, 0.5, 0], ["Ir", "2e", 0, 0.5, 0.5], ["Ir", "2h", 0.5, 0.5, 0.3356], ["Ir", "4i", 0, 0.5, 0.1725]], "relaxed_in": "r²SCAN", "starting_structure": "a guess, made by putting other elements into another crystal's structure, and relaxing or resizing it with learned potentials"}, "ground_state": {"method": "r²SCAN", "program": "dft", "energy_above_hull_meV_per_atom": 0, "magnetic_order": "none"}, "notes_on_the_results": {"notes": ["At Ir2, a coarser mesh of k-points changes the gradient by 6%.", "At Ir4, a coarser mesh of k-points changes the gradient by 9%.", "By Löwdin's projections in the DFT code, Ir1's d orbitals hold 7.94 electrons, and dxy + dx²−y² − (dxz + dyz)/2 − dz² is +0.09, with z along the axis of Vzz; Ir2's d orbitals hold 7.90 electrons, and dxy + dx²−y² − (dxz + dyz)/2 − dz² is +0.04, with z along the axis of Vzz; Ir4's d orbitals hold 7.91 electrons, and dxy + dx²−y² − (dxz + dyz)/2 − dz² is +0.04, with z along the axis of Vzz. These counts move charge from anions to cations, so they compare only between sites with like neighbours, and to about 0.03 electron. A positive imbalance makes Vzz more positive, but uneven p orbitals, which aren't counted, often outweigh it.", "The gradient at Ir1, Ir2, Ir3 and Ir4 is less sure than the known error says.", "At Zr and Ta, a coarser mesh of k-points may change the gradient by up to a quarter, or by 0.04 × 10²¹ V/m² where it is small."]}, "run_times": {"this_property": ["r²SCAN single point with electric field gradients (12 atoms, 1,024 k-points): 80 s on 4 vCPUs (Intel Xeon).", "r²SCAN single point with electric field gradients on a coarser k-mesh as a check (12 atoms, 486 k-points): 88 s on 4 vCPUs (Intel Xeon).", "r²SCAN single point (12 atoms, 486 k-points): 33 s on 4 vCPUs (AMD EPYC).", "Together these used 13 vCPU-minutes."]}}